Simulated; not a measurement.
{"material": "amorphous Co₆₅Cr₂₃Hf₁₂", "family": "amorphous magnetic alloys rich in chromium", "design": {"base": "Co", "second": "Cr", "second_percent": 23, "third": "Hf", "third_percent": 12, "fourth": null, "fourth_percent": 0}, "nominal_atomic_percent": {"Co": 65.0, "Cr": 23.0, "Hf": 12.0}, "method": "The learned potential PET-OMat-S 1.0 cooled 4 melts of about 100 atoms (starting temperature 1700 to 1900 K) at 14 to 44 K/ps, with its pressure corrected to DFT's, to 45% of their starting temperature, and then to 300 K in a few ps. r²SCAN then relaxed each glass's atoms and volume at 0 K. So fast a quench leaves more disorder than a real glass has, and the composition may really crystallise or unmix. VASP then calculated the cells in r²SCAN at one k-point, with collinear spin from a ferromagnetic start. A cell counts as relaxed if no force is over 0.15 eV/Å. A learned potential proposes how the ions follow a strain, and directions in which it slides are pinned. That can leave one cell's modulus a fifth too high. The moduli are Voigt's averages, an upper bound. Neighbours are counted within the mean of their solid-angle shells, and their means are over the atoms. The mean bond length averages each kind of bond's median. In the list of neighbours alone, the pairs of Hf with any metal are instead counted up to the first minimum in each pair's radial distribution function, pooled over our metallic glasses: 3.64 Å for Co–Hf, 3.76 Å for Cr–Hf and 4.02 Å for Hf–Hf. For Cr–Hf the pool was too small, and the cutoff is about 1.31 times the sum of the metallic radii. Those minima are broad, and cutoffs that were 0.1 Å shorter would lower the count around Hf by 2%. The longest of those pairs needn't touch. The solid-angle shells leave out a large atom's furthest neighbours, so the mean coordination number is under this list's average of 13.0, and the mean bond length is shorter than it would be over this list's pairs. Counts up to those minima weren't in the check against measurements. The formation energy is from the elements' crystals and molecules, whose runs had their own cutoff and k-meshes, with no correction.", "check_against_measurements": {"summary": "No magnetisation of this sort of alloy was compared with measurement. The spins were held collinear, and each calculation started from a ferromagnet. No other arrangement was tried, so this may not be even the calculation's own lowest state. A real alloy of this sort may be non-collinear, a spin glass or not ferromagnetic at all, so its magnetisation may be far lower, and its density and stiffness may differ with that. Two iron alloys with only 5% Cr came out 0.31 and 0.35 T above their measured magnetisations, and two glasses with Cr and Mo about a quarter too soft.", "properties": {}}, "density_g_per_cm3": {"mean": 9.401, "standard_error": 0.023, "cells": 2}, "mean_coordination": {"mean": 12.49, "standard_error": 0.015, "cells": 2}, "mean_bond_length_angstrom": {"mean": 2.629, "standard_error": 0.011, "cells": 2}, "formation_energy_ev_per_atom": {"mean": 0.13, "standard_error": 0.013, "cells": 2}, "neighbours": {"Co": {"Co": {"number": 7.154, "median_distance_angstrom": 2.495}, "Cr": {"number": 2.908, "median_distance_angstrom": 2.611}, "Hf": {"number": 2.154, "median_distance_angstrom": 2.798}}, "Cr": {"Co": {"number": 8.217, "median_distance_angstrom": 2.611}, "Cr": {"number": 3.522, "median_distance_angstrom": 2.703}, "Hf": {"number": 1.543, "median_distance_angstrom": 3.0}}, "Hf": {"Co": {"number": 11.667, "median_distance_angstrom": 2.798}, "Cr": {"number": 2.958, "median_distance_angstrom": 3.0}, "Hf": {"number": 2.167, "median_distance_angstrom": 3.318}}}, "notes_on_the_results": {"remarks": ["2 of the 4 melts showed Bragg peaks at first, and ended amorphous only when cooled again, faster.", "Cell 1 gave no elastic constants. The learned potential, which proposes the ions' moves, kept sliding into other minima.", "The run was lost.", "The run was lost.", "Cell 3 gave no relaxation. The relaxation stalled.", "Cell 4 gave no relaxation. The relaxation stalled."]}, "run_times": ["melt and quench on the learned potential PET-OMat-S 1.0 (with VASP's single points, to correct its pressure), 4 runs (99 to 101 atoms): 5,826 to 9,080 s each on 16 vCPUs (AMD EPYC, Intel Xeon).", "r²SCAN relaxation in VASP, 4 runs (99 to 101 atoms): 6,085 to 19,343 s each on 16 vCPUs (AMD EPYC, Intel Xeon).", "r²SCAN elastic constants in VASP, with no result: 2,919 s on 16 vCPUs (Intel Xeon).", "r²SCAN elastic constants in VASP (101 atoms): 10,397 s on 16 vCPUs (Intel Xeon)."]}